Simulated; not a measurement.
{"formula": "Ca2Pt4Ga3Bi", "space_group": "P-4m2", "property": "optical response and colour of a metal", "method": {"name": "r²SCAN", "program": "dft", "known_error": "In our tests on 21 metals, its reflectance near 633 nm missed the measured one by 4 percentage points in the median, but by 19 to 28 in copper, TiN and AuAl₂, and in an earlier test by 38 in VN."}, "notes": ["The spectrum is that of independent particles, without local fields or spin–orbit coupling. The free electrons' damping isn't calculated, but taken as 0.1 eV. The transitions between bands are smeared by 0.1 eV, and their lifetimes, which would smooth peaks and dips, are left out.", "A reflectance is a flat surface's at normal incidence, and the colour is that of its mirror reflection in daylight. They and ε are means over polarisations. The film is free-standing and has that mean ε, and the sunlight is AM1.5G. The sphere is far smaller than the wavelength, and a value for a range is a mean over photon energy.", "The lowest plasmon is taken as the first energy at which ε₁ rises through zero with an ε₂ under 2, or under 5 if that zero is sharp. The strongest peak of energy loss can lie far higher. Over 8 eV ε₁ often grazes zero, so the plasmon can be many eV wide, and another zero could have counted. Its energy hasn't been tested against measurement."], "structure": {"cell": {"a": 4.219, "c": 11.195}, "sites": [["Ca", "2g", 0, 0.5, 0.2404], ["Pt", "1a", 0, 0, 0], ["Pt", "1b", 0.5, 0.5, 0], ["Pt", "2g", 0, 0.5, 0.6587], ["Ga", "1c", 0.5, 0.5, 0.5], ["Ga", "2g", 0, 0.5, 0.8749], ["Bi", "1d", 0, 0, 0.5]], "relaxed_in": "r²SCAN", "starting_structure": "a calculated one from the Alexandria database"}, "values": {"unscreened_plasma_energy_of_free_electrons_eV": 3.81, "least_unscreened_plasma_energy_over_polarisations_eV": 3.19, "polarisation_of_plasmon_and_onset": "across c", "lowest_plasmon_eV": 12.82, "interband_onset_eV": null, "reflectance_percent": {"450 nm": 50, "550 nm": 63, "633 nm": 66, "650 nm": 65}, "permittivity_at_633_nm": {"ε1": -11, "ε2": 20}, "interband_ε2": {"0.5 eV": 61, "0.75 eV": 59, "1 eV": 44, "1.25 eV": 35, "1.5 eV": 33, "2 eV": 18, "3 eV": 7.7, "5 eV": 7.4}, "plasmonic_quality_−ε1/ε2_at_633_nm": 0.56, "colour_CIELAB": {"L*": 83, "a*": -1, "b*": 12, "C*": 12}, "sunlight_absorbed_by_an_opaque_piece_percent": 36, "daylight_through_a_10_nm_film_percent": 30, "width_of_hyperbolic_range_eV": 0.0, "absorption_of_a_small_sphere_in_water_um2_per_um3": {"400 to 700 nm": 24, "700 to 1350 nm": 4.3}, "mean_interband_ε2_from_800_to_2500_nm": 46}, "ground_state": {"method": "r²SCAN", "program": "dft", "energy_above_hull_meV_per_atom": 90, "magnetic_order": "none"}, "notes_on_the_results": {"notes": ["The free electrons' plasma energy is 3.81 eV (4.1 across c and 3.2 along c). The plasmon is given for light polarised across c, where the crystal conducts best. That polarisation's ε₁ first rises through zero at 3.50 eV, but with an ε₂ of 8.1 that is too damped to count as a plasmon. The lowest zero that is sharp, or has little loss, is the plasmon at 12.82 eV.", "For light polarised across c, the ε₂ of the transitions between bands is already over 1 at 0.3 eV, the lowest energy that is looked at, so no onset is given. A clear window, in which it stays under 1 just above the plasmon, is looked for only where the plasmon lies under 5 eV.", "At 633 nm, depending on the polarisation, it reflects 64% across c and 70% along c, a contrast of 6 points.", "The absorption of a small sphere of it in water has no strong, clear peak between 0.5 and 5 eV, but rises to 59 μm² per μm³ by 5 eV. The sphere's plasmon needs ε₁ near −3.5 and a small ε₂.", "From 0.52 eV to 0.95 eV, ε₁ is negative for one polarisation and positive for another, and that is the widest of several such stretches. But to count as hyperbolic it has to be larger in size than ε₂ in both, and no such range is 0.05 eV wide. Within that stretch it comes nearest at 0.59 eV, where ε is −25 + 71i across c and 16 + 44i along c."]}, "run_times": {"this_property": ["r²SCAN single point with independent-particle optics (10 atoms, 300 k-points, 75-point k-mesh for the optics, 164 bands, k·p interpolation between the k-points): 2.2 min on 4 vCPUs (Intel Xeon)."]}}